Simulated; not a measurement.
{"formula": "Mg30ZnSnO32", "space_group": "P4/mmm", "property": "Mössbauer parameters", "of": {"nucleus": "119Sn"}, "method": {"name": "r²SCAN", "program": "dft", "known_error": "In our tests its isomer shifts missed 27 measured ones by 0.12 mm/s on average, and its splittings were typically a quarter off, and too large for tin(II)."}, "notes": ["The parameters are for atoms at rest. Velocities are for the γ ray of 23.87 keV. The splitting has the sign of eQVzz, for the excited level's tabulated quadrupole moment Q of −132 mb (Stone, IAEA, INDC(NDS)-0833, 2021).", "The isomer shift is against CaSnO₃ or SnO₂, from the density at the nucleus by a straight line that is fitted to the measured shifts of 27 sites. How well it ranks similar crystals hasn't been tested.", "Spin–orbit coupling is left out, which can move the gradients at and beside Sn. In our tests it moved some heavy elements' by next to nothing, and Bi's in Bi₂Se₃ by over half.", "The remaining notes are on the crystal's structure and ground state.", "The gap in r²SCAN is typically 20 to 30% too narrow, by our tests."], "values": {"sites": {"Sn": {"isomer_shift_mm_per_s": 4.2, "quadrupole_splitting_mm_per_s": -0.09, "Vzz_1e21_V_per_m2": 1.04, "asymmetry": 0, "Vzz_axis": "along c (towards a neighbouring O)"}}}, "structure": {"cell": {"a": 8.509, "c": 8.48}, "sites": [["Mg", "1a", 0, 0, 0], ["Mg", "1b", 0, 0, 0.5], ["Mg", "2e", 0, 0.5, 0.5], ["Mg", "2f", 0, 0.5, 0], ["Mg", "4j", 0.2496, 0.2496, 0], ["Mg", "4k", 0.2456, 0.2456, 0.5], ["Mg", "8s", 0.2494, 0, 0.2493], ["Mg", "8t", 0.2448, 0.5, 0.2452], ["Zn", "1c", 0.5, 0.5, 0], ["Sn", "1d", 0.5, 0.5, 0.5], ["O", "2g", 0, 0, 0.2493], ["O", "2h", 0.5, 0.5, 0.2297], ["O", "4i", 0, 0.5, 0.2476], ["O", "4l", 0.2484, 0, 0], ["O", "4m", 0.2465, 0, 0.5], ["O", "4n", 0.2413, 0.5, 0], ["O", "4o", 0.23, 0.5, 0.5], ["O", "8r", 0.2505, 0.2505, 0.2502]], "relaxed_in": "r²SCAN", "starting_structure": "a calculated one from the Materials Project"}, "ground_state": {"method": "r²SCAN", "program": "dft", "energy_above_hull_meV_per_atom": 65, "magnetic_order": "none"}, "notes_on_the_results": {"notes": ["By Löwdin's projections, Sn's valence shell holds 1.78 s and 1.59 p electrons, of which the p orbital along the axis of Vzz holds 0.52 electrons, and the two across it 0.53 each on average. These counts move charge from anions to cations, so they compare only between sites with like neighbours, and to about 0.03 electron. In our tests an imbalance of under 0.2 electron followed the gradient poorly. In a few test crystals an s electron was worth about +3.6 mm/s of shift, and a p electron −0.4."]}, "run_times": {"this_property": ["r²SCAN single point with electric field gradients (64 atoms, 54 k-points): 20 s on 16 vCPUs (Intel Xeon).", "r²SCAN single point (64 atoms, 54 k-points): 50 s on 16 vCPUs (Intel Xeon).", "Together these used 19 vCPU-minutes."]}}